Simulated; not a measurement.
{"formula": "CaNbO2N", "space_group": "Pmc2_1", "property": "Seebeck coefficient against doping and temperature", "of": {"carriers": "holes"}, "method": {"name": "Boltzmann equation at a constant relaxation time, on r²SCAN's bands with spin–orbit coupling", "program": "The DFT code and BoltzTraP2 26.3.1", "known_error": "In our only tests with gaps over 1 eV in r²SCAN, on three oxides and TiCoSb, whose gaps reach 2.2 eV, it fell short of all 14 measured coefficients, typically by a third."}, "notes": ["BoltzTraP2 interpolated the bands from 369 k-points that symmetry leaves distinct, and misses further points near the edges by about 1 meV.", "Each mass is that of one parabolic band with as many holes and the same conductivity or Seebeck coefficient.", "While one sign of carrier conducts, the coefficient depends on how the relaxation time changes with energy, and not on its length. The second set of values has scattering in proportion to the density of states, which in doped crystals missed measurements by more, nearly always falling short, and sometimes had the wrong sign.", "The highest power factor is sought among the dopings of 10¹⁷ to 10²¹ per cm³ that give the coefficient the carriers' own sign, and leave the Fermi level within 0.5 eV of the gap.", "Doping only moves the Fermi level in the static crystal's bands, which is crude at 10²¹ per cm³. Phonon drag and polarons are left out, and whether the crystal can be so doped or so heated isn't calculated.", "The remaining notes are on the crystal's structure and ground state.", "The gap in r²SCAN is typically 20 to 30% too narrow, by our tests."], "caution": "Some of these results are doubtful; see the notes after them.", "structure": {"cell": {"a": 7.794, "b": 5.575, "c": 5.719}, "sites": [["Ca", "2a", 0, 0.2376, 0], ["Ca", "2b", 0.5, 0.2525, 0.0872], ["Nb", "4c", 0.2547, 0.2632, 0.5567], ["O", "2a", 0, 0.3345, 0.5433], ["O", "2b", 0.5, 0.1537, 0.4954], ["O", "4c", 0.2035, 0.039, 0.222], ["N", "4c", 0.2965, 0.4602, 0.8126]], "relaxed_in": "r²SCAN", "starting_structure": "a calculated one from the Open Quantum Materials Database"}, "values": {"net_doping_per_cm3": [1e+18, 1e+19, 1e+20, 1e+21], "seebeck_coefficient_microvolt_per_K": {"300 K": [620, 422, 231, 73], "600 K": [706, 508, 311, 129], "900 K": [750, 551, 354, 162]}, "seebeck_coefficient_with_scattering_by_density_of_states_microvolt_per_K": {"300 K": [556, 360, 176, 51], "600 K": [657, 460, 266, 97], "900 K": [710, 512, 315, 132]}, "seebeck_coefficient_by_axis_microvolt_per_K": {"a": {"300 K": [571, 373, 179, 49], "600 K": [653, 455, 260, 93], "900 K": [740, 542, 348, 198]}, "b": {"300 K": [616, 417, 222, 35], "600 K": [678, 479, 282, 95], "900 K": [719, 521, 323, 134]}, "c": {"300 K": [622, 424, 234, 75], "600 K": [708, 510, 314, 131], "900 K": [751, 553, 355, 163]}}, "conductivity_over_relaxation_time_1e18_per_ohm_m_s": {"300 K": [0.026, 0.26, 2.5, 21], "600 K": [0.022, 0.22, 2.2, 19], "900 K": [0.019, 0.19, 1.9, 18]}, "conductivity_over_relaxation_time_by_axis_1e18_per_ohm_m_s": {"a": {"300 K": [0.0031, 0.03, 0.27, 1.1], "600 K": [0.0017, 0.017, 0.16, 1.0], "900 K": [0.0013, 0.013, 0.12, 0.96]}, "b": {"300 K": [0.0038, 0.038, 0.37, 2.4], "600 K": [0.0028, 0.028, 0.27, 2.0], "900 K": [0.0022, 0.022, 0.21, 1.7]}, "c": {"300 K": [0.071, 0.71, 6.9, 59], "600 K": [0.062, 0.62, 6.1, 55], "900 K": [0.055, 0.55, 5.5, 50]}}, "fermi_level_below_the_valence_band_top_eV": {"300 K": [-0.12, -0.06, 0.0, 0.12], "600 K": [-0.3, -0.18, -0.06, 0.1], "900 K": [-0.5, -0.32, -0.14, 0.07]}, "conductivity_mass_in_electron_masses": {"300 K": [1.1, 1.1, 1.1, 1.3], "600 K": [1.3, 1.3, 1.3, 1.5], "900 K": [1.4, 1.4, 1.5, 1.6]}, "seebeck_mass_in_electron_masses": {"300 K": [2.7, 2.7, 2.7, 2.5], "600 K": [2.6, 2.6, 2.6, 2.5], "900 K": [2.4, 2.4, 2.4, 2.3]}, "highest_power_factor_over_relaxation_time_1e10_W_per_m_K2_s": {"300 K": 16, "600 K": 34, "900 K": 47}, "doping_at_that_power_factor_per_cm3": {"300 K": 3e+20, "600 K": 6e+20, "900 K": 9e+20}, "seebeck_coefficient_at_that_power_factor_microvolt_per_K": {"300 K": 151, "600 K": 165, "900 K": 175}, "gap_of_these_bands_eV": 2.06}, "ground_state": {"method": "r²SCAN", "program": "dft", "energy_above_hull_meV_per_atom": 2, "magnetic_order": "none"}, "notes_on_the_results": {"notes": ["The bands have a gap of 2.06 eV, against a gap of 2.07 eV without spin–orbit coupling.", "Within 0.3 eV of their top, the valence bands have maxima at the zone-boundary point k = (0, 0.5, 0) (one valley) and at the zone-boundary point k = (0.5, 0.5, 0) (one valley, 0.14 eV lower). Here k is in the reciprocal axes of the conventional cell. Valleys with a barrier of under 15 meV between them count as one.", "The values without an axis are for grains of all orientations side by side. It can conduct under 5% as well along a and along b as it does at best, so the coefficient there is of little use."]}, "run_times": {"this_property": ["r²SCAN+SOC single point with band energies, 3 runs (20 atoms, 36 k-points): from 27 s (bands at 36 k-points) to 2.7 min (bands at 169 k-points) on 16 vCPUs, summing to 5.2 min.", "BoltzTraP2, band interpolation and Boltzmann transport (20 atoms, 28 bands, 369 irreducible k-points): 11 s on 4 vCPUs (AMD EPYC).", "BoltzTraP2, band interpolation and search for valleys (20 atoms, 28 bands, 369 irreducible k-points): 4 s on 4 vCPUs (AMD EPYC).", "Together these used 85 vCPU-minutes."]}}